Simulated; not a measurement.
{"formula": "Zn5Te4S", "space_group": "Imm2", "property": "a calculation that gave no result", "of": {"calculation": "a switching path"}, "method": {"name": "a switching path, for the crystal as relaxed in r²SCAN+rVV10", "program": "The DFT code for the ground state"}, "notes": ["The remaining notes are on the crystal's structure and ground state.", "The gap in r²SCAN+rVV10 is typically 20 to 30% too narrow, by our tests.", "With spin–orbit coupling a gap in r²SCAN+rVV10 is usually too narrow, so it needn't be nearer the real one than the gap without."], "structure": {"cell": {"a": 4.204, "b": 21.059, "c": 5.909}, "sites": [["Zn", "2a", 0, 0, 0], ["Zn", "4d", 0, 0.2007, 0.0522], ["Zn", "4d", 0, 0.4113, 0.0535], ["Te", "4d", 0, 0.0953, 0.2894], ["Te", "4d", 0, 0.3048, 0.2916], ["S", "2b", 0, 0.5, 0.2928]], "relaxed_in": "r²SCAN+rVV10", "starting_structure": "a calculated one, made by putting other elements into a structure from the Materials Project or the Crystallography Open Database and relaxing it with the learned potential PET-OMat"}, "ground_state": {"method": "r²SCAN+rVV10", "program": "dft", "energy_above_hull_meV_per_atom": 30, "magnetic_order": "none"}, "notes_on_the_results": {"notes": ["The polarisation would be the change from a reference, a non-polar structure halfway to the reversed crystal, and each one that DFT was given couldn't be relaxed, or changed too far as it relaxed. The search found only far references, which take a large shear, or a shift of over 1.2 Å for some atom or 0.56 Å as a root mean square. A real crystal may well not switch by so long a route. Of five far references that were found, DFT was given only the nearest two."]}, "run_times": {"this_calculation": ["The learned potential PET-OMat, screening of polarisation-switching paths (10 atoms, 5 paths): 33 s on 4 vCPUs (AMD EPYC).", "r²SCAN+rVV10 relaxation, 2 runs (10 atoms, 40 k-points): 45 s (18 steps) and 81 s (31 steps) on 4 vCPUs (AMD EPYC).", "r²SCAN+rVV10 relaxation, 4 runs (10 atoms): from 13 s (400 k-points, 3 steps) to 18 s (405 k-points, 5 steps) on 16 vCPUs (AMD EPYC), summing to 64 s.", "r²SCAN+rVV10 single point (10 atoms, 405 k-points): 10 s on 16 vCPUs (AMD EPYC).", "Together these used 30 vCPU-minutes."]}}